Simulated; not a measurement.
{"formula": "Ba2HfO2S2", "space_group": "I4/mmm", "property": "orbital make-up of the electronic states", "method": {"name": "r²SCAN, with Löwdin's projections of the states", "program": "our DFT code", "known_error": "In our tests on 61 crystals, our DFT code and VASP agreed within 0.05 eV on a centre and 1 point on a share nine times in ten, but another choice of orbitals often changes a share by 10 to 60% of itself, and typically moves a centre by 0.1 eV, or by 0.3 for an early metal's d and 0.7 for a metal's p."}, "notes": ["Our DFT code projects the states on free atoms' orbitals, made orthogonal by Löwdin's method, and our own script averages over energy, so counts and shares are approximate.", "A shell's centre is the mean energy of the middle 80% of its filled states, over all its element's atoms, and its marks are the means around their 10% and 90% points. Its count includes its share of the bonds, so a formally empty shell has one too.", "What a shell has below the lowest energy that is counted, as in the 2s bands of N, O and F, is left out, so its count can be short.", "Energies are from the valence-band top, and states are counted down to −12 eV, or −17 for Ba 5p. A shell may have gaps between its marks, so its centre is a mean and needn't be a level. Weight in a distant band can pull a mark far out, and the centre too.", "The shares of the highest filled and the lowest empty state are means over any states that are degenerate with them. Those within 0.3 eV can differ, since a flatter band nearby can outweigh that state.", "The rest of the states lies in shells that aren't named, such as most elements' outer s, or in no orbital, as between the atoms. Most metals' empty p shells aren't projected on, so their neighbours' counts and shares take in part of that weight.", "The empty d shell of Ba is projected on for the shares, and not for the counts.", "The d shell of Ba is wide enough to take in part of the neighbours' states, so its weight in the filled states can be too high.", "These states are calculated without spin–orbit coupling, which would split Ba 5p and Hf 5d.", "The remaining notes are on the crystal's structure and ground state.", "The gap in r²SCAN is typically 20 to 30% too narrow, by our tests.", "With spin–orbit coupling a gap in r²SCAN is usually too narrow, so it needn't be nearer the real one than the gap without."], "structure": {"cell": {"a": 4.314, "c": 15.804}, "sites": [["Ba", "4e", 0, 0, 0.3682], ["Hf", "2a", 0, 0, 0], ["O", "4c", 0, 0.5, 0], ["S", "4e", 0, 0, 0.1627]], "relaxed_in": "r²SCAN", "starting_structure": "a calculated one from the Alexandria database"}, "values": {"filled_shells": {"Ba 5p": {"electrons_per_atom": 5.9, "centre_eV": -11.18, "lower_mark_eV": -12.2, "upper_mark_eV": -9.5}, "Hf 5d": {"electrons_per_atom": 2.0, "centre_eV": -3.0, "lower_mark_eV": -6.6, "upper_mark_eV": -1.6}, "O 2p": {"electrons_per_atom": 5.1, "centre_eV": -2.64, "lower_mark_eV": -4.2, "upper_mark_eV": -1.2}, "S 3p": {"electrons_per_atom": 5.2, "centre_eV": -1.15, "lower_mark_eV": -2.6, "upper_mark_eV": -0.4}}, "shares_within_0.3_eV_of_the_valence_band_top_percent": {"S 3p": 82, "O 2p": 8, "Ba 5d": 4, "Hf 5d": 1, "the rest": 5}, "shares_within_0.3_eV_of_the_conduction_band_bottom_percent": {"Hf 5d": 68, "Ba 5d": 24, "S 3p": 4, "O 2p": 1, "the rest": 3}, "shares_of_the_highest_filled_state_percent": {"S 3p": 91, "O 2p": 5, "the rest": 4}, "shares_of_the_lowest_empty_state_percent": {"Hf 5d": 63, "Ba 5d": 31, "S 3p": 3, "the rest": 3}}, "ground_state": {"method": "r²SCAN", "program": "our DFT code", "energy_above_hull_meV_per_atom": 87, "magnetic_order": "none"}, "notes_on_the_results": {"notes": ["The highest energy at which Ba 5p holds most of the states is −10.94 eV, with no empty range between that and the next filled states."]}, "run_times": {"this_property": ["Our DFT code, r²SCAN single point with density of states, 2 runs (7 atoms, 6×6×6 k-mesh, 13×13×13 k-mesh for the density of states): 9 to 11 s each on 16 vCPUs (AMD EPYC).", "Of these, the runs added for the analysis of the shells (methods run: r²SCAN) used 2.9 vCPU-minutes.", "Of these, the runs added for the analysis of the band edges (methods run: r²SCAN) used 2.4 vCPU-minutes.", "A calculation may also rest on runs that weren't added for it."]}}